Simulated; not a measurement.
{"formula": "La6PtSe2S3", "space_group": "C2/m", "property": "band gap", "method": {"name": "HSE06, without phonons or spin–orbit coupling, but for the values that name the coupling", "program": "dft", "known_error": "In our tests HSE06 closed several narrow gaps, of up to 0.3 eV, and an optical one of 0.75 eV. A zero can also be false where the real crystal has a lower symmetry."}, "notes": ["The calculation keeps the crystal's symmetry, so it could miss a gap that needs orbitals or charges to order, or atoms to pair."], "values": {"band_gap_eV": 0.0, "band_gap_with_spin_orbit_eV": 0.0}, "structure": {"cell": {"a": 18.565, "b": 4.177, "c": 8.477, "beta": 102.93}, "sites": [["La", "4i", 0.1635, 0, 0.5922], ["La", "4i", 0.1706, 0, 0.0772], ["La", "4i", 0.4983, 0, 0.2402], ["Pt", "2a", 0, 0, 0], ["Se", "4i", 0.3321, 0, 0.6635], ["S", "2c", 0, 0, 0.5], ["S", "4i", 0.3335, 0, 0.1672]], "relaxed_in": "r²SCAN+rVV10", "starting_structure": "a calculated one from the Alexandria database"}, "ground_state": {"method": "r²SCAN+rVV10", "program": "dft", "energy_above_hull_meV_per_atom": 29, "band_gap_eV": 0.0, "band_gap_with_spin_orbit_eV": 0.0, "magnetic_order": "none"}, "notes_on_the_results": {"notes": ["When HSE06 is made self-consistent with spin–orbit coupling, there is still no gap."]}, "run_times": {"this_property": ["HSE06 single point with band energies (12 atoms, 64 k-points, bands at 14 k-points): 49 s on 16 vCPUs (AMD EPYC).", "HSE06 single point (12 atoms, 64 k-points): 36 s on 16 vCPUs (AMD EPYC).", "r²SCAN+SOC single point with band energies (12 atoms, 96 k-points, with a search for the band edges over many further k-points): 83 s on 16 vCPUs (AMD EPYC).", "HSE06+SOC single point with band energies (12 atoms, 64 k-points, bands at 5 k-points): 4.8 min on 32 vCPUs (AMD EPYC).", "r²SCAN single point (12 atoms, 36 k-points): 14 s on 4 vCPUs (AMD EPYC).", "r²SCAN single point (12 atoms, 288 k-points): 37 s on 16 vCPUs (Intel Xeon).", "r²SCAN single point with band energies (12 atoms, 160 k-points, bands at 225 k-points): 29 s on 16 vCPUs (AMD EPYC).", "Together these used 3.6 vCPU-hours."]}}